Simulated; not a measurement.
{"formula": "HfRhZn2", "space_group": "Pmmn", "property": "plasma frequency and Fermi velocity", "method": {"name": "r²SCAN", "program": "The DFT code and BoltzTraP2 26.3.1", "known_error": "In our tests on 28 metals, its plasma frequencies missed the measured ones by 13% in the median and were mostly too high, most of all in the magnets Fe and FeSn, at 1.7 and 2.6 times the measured."}, "notes": ["BoltzTraP2 interpolated the bands from 300 irreducible k-points. The sums over the Fermi surface are at 300 K, without spin–orbit coupling. The plasma frequency is Drude's, unscreened. All electrons are taken to have one mean free path λ, which isn't calculated. Correlations that make electrons heavier are left out."], "structure": {"origin_choice": 2, "cell": {"a": 4.509, "b": 5.666, "c": 4.815}, "sites": [["Hf", "2a", 0.25, 0.25, 0.1293], ["Rh", "2b", 0.25, 0.75, 0.1759], ["Zn", "4e", 0.25, 0.5105, 0.6466]], "relaxed_in": "r²SCAN", "starting_structure": "a calculated one from the Alexandria database"}, "values": {"plasma_frequency_eV": 4.21, "rms_fermi_velocity_1e5_m_per_s": 5.52, "resistivity_times_mean_free_path_1e-16_ohm_m2": 16.1, "lowest_plasma_frequency_eV": 3.71, "highest_plasma_frequency_eV": 4.5, "resistivity_times_mean_free_path_along_best_axis_1e-16_ohm_m2": 15.7, "resistivity_times_mean_free_path_along_worst_axis_1e-16_ohm_m2": 16.4}, "ground_state": {"method": "r²SCAN", "program": "dft", "energy_above_hull_meV_per_atom": 46, "magnetic_order": "none"}, "notes_on_the_results": {"notes": ["The plasma frequency is 4.50 eV along b, 4.37 along a and 3.71 along c, with a root mean square of 4.21. On their own k-mesh, these sums have 0.34 states per eV and atom at the Fermi level.", "The resistivity times λ is 15.7 × 10⁻¹⁶ Ω m² along a, 16.2 along b and 16.4 along c, with a harmonic mean of 16.1."]}, "run_times": {"this_property": ["r²SCAN single point with band energies (8 atoms, 360 k-points, bands at 112 k-points): 20 s on 4 vCPUs (AMD EPYC).", "r²SCAN single point with band energies, 2 runs (8 atoms, 360 k-points): 9 s (bands at 300 k-points) and 13 s (bands at 320 k-points) on 16 vCPUs (AMD EPYC).", "BoltzTraP2, band interpolation and Boltzmann transport, 2 runs (8 atoms, 4 bands): 4 s (112 irreducible k-points) and 4 s (300 irreducible k-points) on 4 vCPUs (Intel Xeon).", "Together these used 7.7 vCPU-minutes."]}}